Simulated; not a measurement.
{"formula": "ScFePd6", "space_group": "P4/mmm", "property": "magnetic ground state among collinear orders", "method": {"name": "r²SCAN", "program": "dft", "known_error": "On metals of V to Ni other than oxides and halides in our tests, it told rightly whether a magnet has a net moment or is an antiferromagnet in 82 of 96, made strong magnets' net moments 14% too large on average, and gave moments to 13 of 22 that have no magnetic order. Its competing phases and elements may have used any of our builds. Put on one zero, their energies agreed within 0.13 meV per atom in nine of ten, but about one magnetic run in fifty ended in another state."}, "notes": ["The moments are spins alone, and a site's is that within a sphere whose radius is about 0.4 of its atom's shortest bond.", "A label such as Pd1 counts that element's sites, in the structure's order.", "Moments that are too large can reverse the polarisation's sign, as they do in iron.", "r²SCAN puts the magnetic metals Cr, Fe and Co too low in energy beside many of their compounds, so one that has been made can seem unstable, most of all where that element is among its competing phases.", "In our tests r²SCAN made most magnetic metals' net moments too large, a few by over half. A weak moment can be several times too large, and even a large one may not be real."], "caution": "Some of these results are doubtful; see the notes after them.", "values": {"magnetic_order": "ferromagnetic", "kind_of_order_is_decided_in_this_method": true, "net_moment_μB_per_formula_unit": 4.4, "magnetisation_T": 0.43, "site_moments_μB": {"Sc": -0.05, "Fe": 3.59, "Pd1": 0.09, "Pd2": 0.25, "Pd3": 0.2}, "spin_polarisation_at_fermi_level_percent": -17, "list_of_orders": [{"order": "parallel spins", "energy_meV_per_magnetic_atom": 0}, {"order": "spins opposed in none of the Fe–Fe pairs at 3.92 Å and half at 7.84 Å", "energy_meV_per_magnetic_atom": 20}, {"order": "spins opposed in none of the Fe–Fe pairs at 3.92 Å and all at 7.84 Å", "energy_meV_per_magnetic_atom": 40}, {"order": "spins opposed in half of the Fe–Fe pairs at 3.92 Å and none at 7.84 Å", "energy_meV_per_magnetic_atom": 51}, {"order": "spins opposed in all of the Fe–Fe pairs at 3.92 Å and none at 7.84 Å", "energy_meV_per_magnetic_atom": 85}]}, "structure": {"cell": {"a": 3.918, "c": 7.84}, "sites": [["Sc", "1a", 0, 0, 0], ["Fe", "1b", 0, 0, 0.5], ["Pd", "1c", 0.5, 0.5, 0], ["Pd", "1d", 0.5, 0.5, 0.5], ["Pd", "4i", 0, 0.5, 0.2589]], "relaxed_in": "r²SCAN", "starting_structure": "a calculated one from the Alexandria database"}, "ground_state": {"method": "r²SCAN", "program": "dft", "energy_above_hull_meV_per_atom": 13}, "notes_on_the_results": {"notes": ["By their coarse meshes of k-points, the list's energies can be several meV off.", "The polarisation is averaged over about 0.1 eV, and is negative since it favours the minority spin.", "This is the lowest state found from eight collinear starts. The list's distances and energies, per Fe, are from rougher runs with fewer k-points, on the structure relaxed from parallel spins. With the full k-points, and relaxed only where that promised a gain, the best other state of short period (spins opposed in none of the pairs at 3.92 Å and all at 7.84 Å) lies 43 meV per Fe higher. An order that turns over less often, as with two layers up and two down, or unevenly, as with one spin in four, lies closer to parallel spins, at +21 meV per Fe with the full k-points, but isn't counted as the best other state. The list leaves out further states, from +58 up."]}}